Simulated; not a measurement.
{"fragment": "SiClCH3", "formula": "SiCH3Cl", "face": "tetragonal MoSi₂(110)", "about": "Part of a network of reactions for the thermal atomic layer deposition of MoSi2 on itself. The slab was cut from the crystal at rev-vdW-DF2's lattice (a = 3.215, c = 7.867 Å), and is 6.8 Å thick, with its lowest 50% of atoms held and Mo and Si outermost. In rev-vdW-DF2 its surface energy is 8% above that of the lowest face that was tried, (112), at chemical potentials midway between those of the film's equilibria with its two neighbouring solids. In rev-vdW-DF2's tests of this slab with Cl, CO and an adatom, a finer k-mesh than the energies' moved an energy of adsorption by up to 0.005 eV (0.2%), a wider cell (where the site was the same) by 0.007 eV (0.3%), and more held layers by 0.04 eV (2.1%), where the percentages are of those energies' mean size. The film is taken to be this form of the crystal, though it may grow in another, or be amorphous.", "method": "Plane-wave PAW DFT. rev-vdW-DF2 made the structures and vibrations, from starts that learned potentials proposed, and r²SCAN+rVV10, optB88-vdW and RPBE are single points on those structures. optB88-vdW is close kin to rev-vdW-DF2, so their agreement shows little, and RPBE has no dispersion, so it binds large fragments too weakly. A star marks what is adsorbed. Each fragment is alone in its cell on a clean face, where a film that grows is crowded and rough. Energies are electronic, with no zero-point energy unless they say so. The slab is Mo28Si56, with its lowest 42 atoms held, in a cell of 1.25 nm² by 25 Å, with a dipole correction. Its k-mesh is 2×2 shifted for structures and 3×3 for energies, which are extrapolated from a Gaussian smearing of 0.2 eV. Each energy had a search for lower electronic states. rev-vdW-DF2's also tested for a magnet, and the other methods have spin only where it found one. Free molecules and solids were relaxed in rev-vdW-DF2 too, in cells and meshes of their own, and each method has one cutoff for them and the slab. Atoms count as bonded within 1.22 times the sum of their covalent radii plus 0.1 Å, and hollows of different stacking aren't told apart. Wavenumbers are with the slab held still, so by the reduced mass the stretch of a bond to one of its atoms is too low, by up to about half where that atom is much the lighter.", "search": "The learned potential PET-MAD relaxed 112 starts, which were made by docking it at random sites. It then tried 64 changes to the lowest. Another learned potential relaxed 144 more starts. DFT relaxed 5 of the proposed structures.", "known_errors": ["Against 9 binding energies of H, O and small molecules on Ru, Rh and Ir, derived from measurements, the mean absolute error was 0.33 eV (29% of the mean size) in rev-vdW-DF2, 0.49 (43%) in r²SCAN+rVV10, 0.33 (29%) in optB88-vdW and 0.29 (25%) in RPBE. In rev-vdW-DF2, all of them were too strong. RPBE's error is mostly that of NH₃ and two alkanes, which it binds too weakly or not at all. In rev-vdW-DF2, 7 differences between them of over 0.2 eV (0.61 on average) were 25% off, and 100% had the right sign. So rev-vdW-DF2 missed our pass mark (0.2 eV and 25%, with differences under 50% off and 85% right in sign). Trends between faces are barely tested. No measured case had a halogen, a precursor or a large ligand, or was on Mo or a compound.", "A random 75 early fragments were searched again, about three times as hard and from another seed. In rev-vdW-DF2 that found a state over 0.1 eV lower (3% of a mean formation energy) in 6 of them, by at most 0.8 eV. The larger ones among them had had about 50 to 65 starts on PET-MAD, where later ones have 112."], "first_starts_that_became_something_else_on_PET-MAD": {"SiCH3* + Cl*": 12}, "formation_energy_eV": {"reaction": "CH4(g) + SiH4(g) + HCl(g) → SiClCH3* + 3 H2(g)", "rev-vdW-DF2": -1.71, "r²SCAN+rVV10": -1.76, "optB88-vdW": -1.66, "RPBE": -0.78, "range": "0.98 eV, 66% of their mean size (0.10 eV without RPBE)", "signs": "agree"}, "in_rev-vdW-DF2": {"bonded": "Si to 2 Mo and 2 Si; Cl to 1 Mo", "bonds_to_the_slab_Å": {"Si5–Si(s)": [2.28, 2.28], "Si5–Mo(s)": [2.87, 3.12], "Cl6–Mo(s)": [2.6]}, "own_bonds_Å": {"C1–H2": 1.1, "C1–H3": 1.1, "C1–H4": 1.1, "C1–Si5": 1.88, "Si5–Cl6": 2.32}, "bader_charge_e": -0.35, "bader_charges_e": {"C1": -0.7, "H2": 0.02, "H3": 0.03, "H4": 0.03, "Si5": 0.93, "Cl6": -0.68}, "work_function_eV": {"clean": 4.45, "with_it": 4.36}, "d_band_centre_of_the_bonded_atoms_when_clean_eV": -0.11, "largest_move_of_a_slab_atom_Å": 0.19, "wavenumbers_cm-1": "55 68 86 132 146 198 247 289 304 694 740 767 1215 1390 1392 2933 3022 3026", "poses_and_their_eV_above_it_on_the_structures_mesh": [["Si to 2 Mo and 2 Si; Cl to 1 Mo", 0.0], ["Si to 1 Mo and 2 Si", 0.24], ["Si to 1 Mo and 2 Si; Cl to 1 Mo", 0.28]], "structure_Å": "C1 0.00 0.00 3.52; H2 0.20 1.07 3.39; H3 0.82 -0.46 4.09; H4 -0.94 -0.13 4.08; Si5 -0.14 -0.79 1.82; Cl6 -0.54 -2.95 2.57; Si(s) 1.31 -0.87 0.06; Si(s) -1.51 -0.32 0.06; Mo(s) 0.33 1.62 -0.10; Mo(s) -0.55 -2.94 -0.03"}, "run_times": ["a search for a fragment's poses with the learned potential PET-MAD (90 atoms): 559 s on 16 vCPUs (Intel Xeon).", "relaxations with a learned potential, and not DFT (90 atoms): 24 s on one shared H100.", "rev-vdW-DF2 relaxation of a slab, 6 runs (84 to 90 atoms): 23 to 487 s each on 16 vCPUs (AMD EPYC, Intel Xeon).", "rev-vdW-DF2 single point on a slab, with a search for lower electronic states, 3 runs (84 to 90 atoms): 23 to 416 s each on 16 vCPUs (AMD EPYC, Intel Xeon).", "r²SCAN+rVV10 single point on a slab, with a search for lower electronic states, 2 runs (84 to 90 atoms): 89 to 128 s each on 16 vCPUs (AMD EPYC).", "optB88-vdW single point on a slab, with a search for lower electronic states, 2 runs (84 to 90 atoms): 34 to 66 s each on 16 vCPUs (AMD EPYC, Intel Xeon).", "RPBE single point on a slab, with a search for lower electronic states, 2 runs (84 to 90 atoms): 37 to 52 s each on 16 vCPUs (AMD EPYC, Intel Xeon).", "rev-vdW-DF2 force constants of an adsorbate by finite differences in the DFT code (90 atoms): 381 s on 16 vCPUs (AMD EPYC)."]}